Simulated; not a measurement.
{"formula": "La2Ir4AuSb3", "space_group": "P-4m2", "property": "Mössbauer parameters", "of": {"nucleus": "121Sb"}, "method": {"name": "r²SCAN", "program": "dft", "known_error": "In our tests its isomer shifts missed 16 measured ones by 0.5 mm/s on average, and its quadrupole couplings missed 83 measured ones of various elements, three of them Sb's, by 10% in the median."}, "notes": ["The parameters are for atoms at rest. Velocities are for the γ ray of 37.13 keV. The coupling is eQVzz, for the ground level's tabulated quadrupole moment Q of −543 mb (Stone, IAEA, INDC(NDS)-0833, 2021). A site's number counts its element's sites in the structure's order.", "The isomer shift is against InSb, from the density at the nucleus by a straight line that is fitted to the measured shifts of 16 sites. In our tests that line put InSb itself at +0.47 mm/s, and not at zero. How well it ranks similar crystals hasn't been tested.", "Spin–orbit coupling is left out, which can move the gradients at and beside Ir, Au and Sb. In our tests it moved some heavy elements' by next to nothing, and Bi's in Bi₂Se₃ by over half."], "values": {"sites": {"Sb1": {"isomer_shift_mm_per_s": 1.48, "quadrupole_coupling_mm_per_s": 1.21, "Vzz_1e21_V_per_m2": -2.76, "asymmetry": 0, "Vzz_axis": "along c"}, "Sb2": {"isomer_shift_mm_per_s": 2.83, "quadrupole_coupling_mm_per_s": 3.98, "Vzz_1e21_V_per_m2": -9.07, "asymmetry": 0.19, "Vzz_axis": "along c (towards a neighbouring Ir)"}}, "mean_isomer_shift_mm_per_s": 2.38}, "structure": {"cell": {"a": 4.403, "c": 11.032}, "sites": [["La", "2g", 0, 0.5, 0.2606], ["Ir", "1a", 0, 0, 0], ["Ir", "1b", 0.5, 0.5, 0], ["Ir", "2g", 0, 0.5, 0.6379], ["Au", "1c", 0.5, 0.5, 0.5], ["Sb", "1d", 0, 0, 0.5], ["Sb", "2g", 0, 0.5, 0.8668]], "relaxed_in": "r²SCAN", "starting_structure": "a calculated one from the Alexandria database"}, "ground_state": {"method": "r²SCAN", "program": "dft", "energy_above_hull_meV_per_atom": 64, "magnetic_order": "none"}, "notes_on_the_results": {"notes": ["By Löwdin's projections, Sb1's valence shell holds 1.57 s and 3.53 p electrons, of which the p orbital along the axis of Vzz holds 1.14 electrons, and the two across it 1.19 each on average; Sb2's valence shell holds 1.50 s and 3.40 p electrons, of which the p orbital along the axis of Vzz holds 1.14 electrons, and the two across it 1.13 each on average. These counts move charge from anions to cations, so they compare only between sites with like neighbours, and to about 0.03 electron. In our tests an imbalance of under 0.2 electron followed the gradient poorly. In a few test crystals an s electron was worth about −19 mm/s of shift, and a p electron +1."]}, "run_times": {"this_property": ["r²SCAN single point with electric field gradients (10 atoms, 1,960 k-points): 99 s on 16 vCPUs (Intel Xeon).", "r²SCAN single point with electric field gradients (10 atoms, 800 k-points): 2.4 min on 4 vCPUs (Intel Xeon).", "r²SCAN single point (10 atoms, 384 k-points): 74 s on 4 vCPUs (Intel Xeon).", "Together these used 41 vCPU-minutes."]}}